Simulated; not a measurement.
{"formula": "CrN2Se2", "space_group": "C2/m", "property": "magnetic ground state among collinear orders", "method": {"name": "r²SCAN+rVV10", "program": "dft", "known_error": "On metals of V to Ni other than oxides and halides in our tests, it told rightly whether a magnet has a net moment or is an antiferromagnet in 82 of 96, made strong magnets' net moments 14% too large on average, and gave moments to 13 of 22 that have no magnetic order. Its competing phases and elements may have used any of our builds. Put on one zero, their energies agreed within 0.13 meV per atom in nine of ten, but about one magnetic run in fifty ended in another state."}, "notes": ["The moments are spins alone, and a site's is that within a sphere whose radius is about 0.4 of its atom's shortest bond.", "Plain r²SCAN's moments in the antiferromagnetic metals that we tested were about right where the measured ones are large, but 1 to 2 μB too high where those are about 2 μB or less. Plain r²SCAN also gives moments, small or large, to many metals that have no magnetic order."], "caution": "Some of these results are doubtful; see the notes after them.", "structure": {"cell": {"a": 5.862, "b": 3.344, "c": 10.362, "beta": 96.45}, "sites": [["Cr", "2a", 0, 0, 0], ["N", "4i", 0.4489, 0, 0.4525], ["Se", "4i", 0.3011, 0, 0.8496]], "relaxed_in": "r²SCAN+rVV10", "starting_structure": "a calculated one from the Alexandria database"}, "values": {"magnetic_order": "antiferromagnetic", "kind_of_order_is_decided_in_this_method": true, "net_moment_μB_per_formula_unit": 0.0, "site_moments_μB": {"Cr": [2.49, -2.49]}, "list_of_orders": [{"order": "parallel spins", "energy_meV_per_magnetic_atom": 0}, {"order": "spins opposed in none of the Cr–Cr pairs at 3.43 Å, none at 3.45 Å, none at 5.94 Å, none at 5.98 Å and all at 10.12 Å", "energy_meV_per_magnetic_atom": 0.0}, {"order": "spins opposed in all of the Cr–Cr pairs at 3.43 Å, half at 3.45 Å, half at 5.94 Å, all at 5.98 Å and all at 10.12 Å", "energy_meV_per_magnetic_atom": 12.3}, {"order": "spins opposed in all of the Cr–Cr pairs at 3.43 Å, half at 3.45 Å, half at 5.94 Å, all at 5.98 Å and none at 10.12 Å", "energy_meV_per_magnetic_atom": 12.3}, {"order": "the ground state's order (spins opposed in all of the Cr–Cr pairs at 3.43 Å, half at 3.45 Å, half at 5.94 Å, none at 5.98 Å and none at 10.12 Å)", "energy_meV_per_magnetic_atom": 14.6}]}, "ground_state": {"method": "r²SCAN+rVV10", "program": "dft", "energy_above_hull_meV_per_atom": 59}, "notes_on_the_results": {"notes": ["By their coarse meshes of k-points, the list's energies can be several meV off.", "Spins are opposed in all of the Cr–Cr pairs at 3.34 Å and in half at 3.37 Å. The spins form (010) layers 1.7 Å apart, two up and two down.", "This is the lowest state found from 14 collinear starts. The list's distances and energies, per Cr, are from rougher runs with fewer k-points, on the structure relaxed from parallel spins. With the two compared states relaxed and with the full k-points, this state lies 27 meV per Cr below parallel spins. The list leaves out further states, from +23 up.", "In its magnetic order, a distortion shifts atoms by up to 0.07 Å, which is averaged out in the structure that is given. Before that averaging, Cr has 6 Se (2 at 2.46, 2 at 2.48 and 2 at 2.51 Å).", "The ground state's bands, in r²SCAN+rVV10, touch or overlap only slightly, and that functional can close a real gap."]}}